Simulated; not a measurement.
{"formula": "EuPdSn", "space_group": "Pnma", "property": "altermagnetism and spin splitting", "method": {"name": "r²SCAN", "program": "dft", "known_error": "Its classing of a given order agreed with a second analysis for all 137 antiferromagnets in our tests, so it is as sure as the calculated order and structure."}, "notes": ["In the calculated order, spins are opposed in half of the Eu–Eu pairs at 3.83 Å and in all at 3.90 Å. The real crystal's pattern can be another.", "The values leave out spin–orbit coupling.", "The remaining notes are on the crystal's structure and ground state.", "r²SCAN puts Eu's filled 4f levels too high, which narrows the gap of a compound of divalent Eu or closes it, and its volume can be 5% too small.", "r²SCAN can choose the wrong magnetic order in a metal."], "caution": "Some of these results are doubtful; see the notes after them.", "structure": {"cell": {"a": 7.544, "b": 4.736, "c": 7.954}, "sites": [["Eu", "4c", 0.0212, 0.25, 0.1882], ["Pd", "4c", 0.2977, 0.25, 0.9019], ["Sn", "4c", 0.1702, 0.25, 0.5788]], "relaxed_in": "r²SCAN", "starting_structure": "a calculated one from the Materials Project"}, "values": {"is_altermagnet": false, "largest_spin_moment_within_a_sphere_μB": 6.78, "best_other_order_less_best_altermagnet_meV_per_magnetic_atom": -2.4}, "ground_state": {"method": "r²SCAN", "program": "dft", "energy_above_hull_meV_per_atom": 0, "magnetic_order": "antiferromagnetic"}, "notes_on_the_results": {"notes": ["It isn't an altermagnet, since a translation takes one spin's atoms to the other's, which makes the two spins' bands the same at every k-point. Of the orders that were searched, the best altermagnet lies within 4 meV per Eu of it, which is too close to rank. That compares the best order of each sort on the structure and k-points of the search's rougher runs, and so leaves out what each gains by relaxing.", "The remaining notes are on the crystal's structure and ground state.", "Learned potentials relaxed some other structures of this formula and put them higher, and DFT didn't calculate them, so one may still be lower.", "Spin–orbit coupling takes the ground state's density of states at the Fermi level from 0.66 to 1.01 per eV per atom. So large a change may come from a sharp peak, and is then unreliable."]}}